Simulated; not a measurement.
{"formula": "C12H12CdN10O2", "space_group": "P2_1/c", "property": "effective masses", "method": {"name": "r²SCAN+rVV10 without spin–orbit coupling or phonons, as the bare bands' conductivity masses, averaged over each edge's carriers at 300 K", "program": "The DFT code and BoltzTraP2 26.3.1"}, "notes": ["A carrier's mass is the harmonic mean over directions.", "The distance to the next band is the least at one k-point, among the states within 0.1 eV of the edge.", "Values are capped at 50 mₑ. A heavier mass is only rough, and the interpolation's noise can make it far too light.", "Coordinates of k are in the reciprocal axes of the conventional cell.", "The remaining notes are on the crystal's structure and ground state.", "The gap in r²SCAN+rVV10 is typically 20 to 30% too narrow, by our tests."], "caution": "Some of these results are doubtful; see the notes after them.", "structure": {"cell": {"a": 8.378, "b": 7.865, "c": 12.988, "beta": 124.41}, "sites": [["Cd", "2a", 0, 0, 0], ["C", "4e", 0.2191, 0.0469, 0.3236], ["C", "4e", 0.3367, 0.7173, 0.1434], ["C", "4e", 0.3608, 0.6593, 0.4927], ["C", "4e", 0.3977, 0.1388, 0.3685], ["C", "4e", 0.4745, 0.2514, 0.9704], ["C", "4e", 0.4986, 0.1211, 0.3128], ["O", "4e", 0.1625, 0.2413, 0.5619], ["N", "4e", 0.0161, 0.0658, 0.6819], ["N", "4e", 0.0396, 0.099, 0.7884], ["N", "4e", 0.1063, 0.5294, 0.7119], ["N", "4e", 0.144, 0.0255, 0.3901], ["N", "4e", 0.2689, 0.6709, 0.5497], ["H", "4e", 0.1544, 0.1599, 0.5007], ["H", "4e", 0.1225, 0.177, 0.6089], ["H", "4e", 0.2563, 0.7071, 0.1856], ["H", "4e", 0.3003, 0.5701, 0.4158], ["H", "4e", 0.4044, 0.2346, 0.0187], ["H", "4e", 0.4488, 0.035, 0.2355]], "relaxed_in": "r²SCAN+rVV10", "starting_structure": "a measured one from the Crystallography Open Database"}, "values": {"electron_mass_mₑ": 5.7, "electron_masses_by_direction_mₑ": {"at 7° from c": 3.8, "along b": 4.7, "at 7° from the normal to the bc plane": 19}, "electron_mass_within_layers_mₑ": 6.9, "electron_density_of_states_mass_mₑ": 6.3, "effective_density_of_conduction_states_at_300_K_per_cm3": 3.9e+20, "conduction_bottom_at": "zone-boundary point k = (0.5, 0, 0)", "distance_to_the_next_conduction_band_eV": 0.0, "hole_mass_mₑ": 3.4, "hole_masses_by_direction_mₑ": {"at 15° from the normal to the bc plane": 1.9, "along b": 2.9, "at 15° from c": "over 50"}, "hole_mass_within_layers_mₑ": 2.3, "hole_density_of_states_mass_mₑ": 5.1, "effective_density_of_valence_states_at_300_K_per_cm3": 2.9e+20, "valence_top_at": "zone-boundary point k = (0.5, 0, 0)", "distance_to_the_next_valence_band_eV": 0.03}, "ground_state": {"method": "r²SCAN+rVV10", "program": "dft", "energy_above_hull_meV_per_atom": 224, "magnetic_order": "none"}, "notes_on_the_results": {"notes": ["Holes, whose edge lies at the zone-boundary point k = (0.5, 0, 0): 1.89 mₑ at 15° from the normal to the bc plane, 2.94 along b and 64 at 15° from c, with a harmonic mean of 3.39. Within the layers the mass runs from 1.89 mₑ at 14° from the normal to the bc plane to 2.94 along b, with a harmonic mean of 2.30. Their density-of-states mass, with all bands and valleys, is 5.11 mₑ. At the edge's own wavevector, the next band lies 0.28 eV lower. Among the states within 0.1 eV of the edge, that vertical distance falls to about 0.03 eV."], "on_the_method": {"known_error": "We have no test on bands as narrow as its electrons' and holes', whose masses depend strongly on the functional, and whose real carriers often hop as small polarons."}}, "run_times": {"this_property": ["r²SCAN+rVV10 single point with band energies, 6 runs (74 atoms, 18 k-points): from 18 s (bands at 26 k-points) to 98 s (bands at 320 k-points) on 16 vCPUs (AMD EPYC), summing to 6.1 min.", "BoltzTraP2, band interpolation and Boltzmann transport (74 atoms, 12 bands, 510 irreducible k-points): 12 s on 4 vCPUs (AMD EPYC).", "Together these used 99 vCPU-minutes."]}}